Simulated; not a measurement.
{"material": "GaN with Sc on 50% of the cation sites, with the dopants in quasi-random arrangement 2, stress-free", "series": ["GaN with 24 Sc on cation sites, in a cell of 48 formula units, stress-free: the dopants' arrangement changes", "GaN with n Sc on cation sites, in a cell of 48 formula units, with the dopants in quasi-random arrangement 2, stress-free: the number n changes"], "method": "Plane-wave PAW DFT in our DFT code, with static nuclei, in a neutral periodic cell of 48 formula units, Ga24Sc24N48. Structures were searched with the learned potential PET-MAD, which also proposed the steps, and relaxed on r²SCAN+rVV10's forces at the k-point (¼, ¼, ¼). Values in r²SCAN, PBEsol and LDA are each relaxed again in that functional, on its own lattice, and HSE06's are single points on the r²SCAN+rVV10 structures. Energies, gaps and charges are taken on four k-points that include Γ, after a search for lower electronic states, which also tries spin in the main method, and in the others if the gap is narrow. A gap is between the last filled and the first empty level there, a defect's included. The smooth cutoff is centred at 570 eV, or 510 eV in HSE06. The cell's size and c/a are free, and it keeps its hexagonal or cubic shape. The cations are in one fixed quasi-random arrangement. Coordinations are Hoppe's effective ones, with their weighted bond lengths. The layered structure is the wurtzite's own cell, relaxed with each column's mean buckling held at zero, so it needn't be a minimum. Rock salt and zinc blende have a quasi-random arrangement of their own. Two cells' levels are lined up by the mean electrostatic potential at their N atoms. There is no vibrational, surface or interface energy.", "known_errors": ["The checks against measurements give mean differences, for r²SCAN+rVV10 unless another method is named. Our marks were set beforehand. A value's is in brackets, and changes between compositions or stresses have to be within 50% of their size, with 80% going the right way.", "The lattice constant a, against AlScN and GaScN films: 0.8% off on 13 values (mark 1%); the changes are 31% off; 9 of 9 go the right way. This met our marks.", "The ratio c/a, against AlScN, AlBN, GaScN and ZnMgO films: 0.9% off on 20 values (mark 1.5%); the changes are 33% off; 12 of 12 go the right way. This met our marks.", "The HSE06 gap, against AlScN, AlBN, AlYN and ZnMgO films: 12% off on 13 values (mark 10%); the changes are 39% off; 7 of 8 go the right way. This missed our marks.", "The dopant's share past which rock salt is lower than wurtzite, against where it first appears in films: 33% off on 4 values (mark 25%). This missed our marks. It's 49% against 35 to 40% in AlScN, 37% against 58% in ZnMgO, and 19% against 30% in AlCrN.", "Other dopants weren't checked, nor the effects of vacancies or strain.", "VASP's r²SCAN+rVV10 differs by 1% on 7 energies (of 339 meV per formula unit on average).", "In undoped crystals, on 33 energies (of 350 meV per formula unit on average), the differences from the RPA are 3% for r²SCAN+rVV10, 5% for r²SCAN, 9% for PBEsol, 6% for LDA and 4% for HSE06.", "A doped cell's stress-free phases are searched twice, the second time harder. So a lower form may remain.", "Another quasi-random arrangement of the dopants changed 36 energies between phases by 5% on average, and 27 meV per formula unit at most."], "energy_over_the_wurtzite_phase_meV_per_formula_unit": {"layered hexagonal (held flat)": {"r²SCAN+rVV10": 76.1, "r²SCAN": 87.7, "PBEsol": 61.4, "LDA": 55.2, "HSE06": 85.0, "methods_agree_on_the_sign": "yes"}, "rock salt": {"r²SCAN+rVV10": 133.8, "r²SCAN": 189.4, "PBEsol": 118.7, "LDA": 98.5, "HSE06": 191.5, "methods_agree_on_the_sign": "yes"}, "zinc blende": {"r²SCAN+rVV10": 93.0, "r²SCAN": 90.6, "PBEsol": 87.3, "LDA": 91.4, "HSE06": 94.9, "methods_agree_on_the_sign": "yes"}}, "lowest_of_these": {"r²SCAN+rVV10": "wurtzite", "r²SCAN": "wurtzite", "PBEsol": "wurtzite", "LDA": "wurtzite", "HSE06": "wurtzite"}, "changes": {"from": "GaN with Sc on 50% of the cation sites, stress-free", "the wurtzite phase's own energy, in meV per formula unit": {"r²SCAN+rVV10": 1.9, "r²SCAN": 1.8, "PBEsol": 1.6, "LDA": 1.6, "HSE06": 1.6, "methods_agree_on_the_sign": "too close to tell"}, "the layered hexagonal (held flat) phase's energy over the wurtzite phase's, in meV per formula unit": {"r²SCAN+rVV10": -2.6, "r²SCAN": -2.9, "PBEsol": -2.9, "LDA": -2.4, "HSE06": -2.9, "methods_agree_on_the_sign": "yes"}, "the rock salt phase's energy over the wurtzite phase's, in meV per formula unit": {"r²SCAN+rVV10": -1.2, "r²SCAN": -1.2, "PBEsol": -0.8, "LDA": -0.7, "HSE06": -1.1, "methods_agree_on_the_sign": "too close to tell"}, "the zinc blende phase's energy over the wurtzite phase's, in meV per formula unit": {"r²SCAN+rVV10": -5.7, "r²SCAN": -5.5, "PBEsol": -5.3, "LDA": -5.3, "HSE06": -5.1, "methods_agree_on_the_sign": "yes"}, "the wurtzite phase's gap, in eV": {"r²SCAN+rVV10": -0.04, "r²SCAN": -0.03, "PBEsol": -0.04, "LDA": -0.05, "HSE06": -0.04, "methods_agree_on_the_sign": "too close to tell"}, "the wurtzite phase's last filled and first empty levels, in eV": {"HSE06": [0.01, -0.04]}}, "phases": {"wurtzite": {"search": "PET-MAD relaxed 51 starts, of which 51 kept this phase, and r²SCAN+rVV10 refined 2.", "r²SCAN+rVV10": {"a_A": 3.385, "c_A": 5.092, "c_over_a": 1.504, "mean_u": 0.4004, "least_and_most_buckling_of_a_column_A": [0.4, 0.61], "volume_per_cation_site_A3": 25.26, "by_element": {"Sc": {"coordination": 4.0, "bond_A": 2.085, "bader_charge_e": 1.89}, "Ga": {"coordination": 4.0, "bond_A": 1.967, "bader_charge_e": 1.63}, "N": {"coordination": 3.9, "bond_A": 2.017, "bader_charge_e": -1.76}}}, "r²SCAN": {"a_A": 3.384, "c_A": 5.135}, "PBEsol": {"a_A": 3.384, "c_A": 5.079}, "LDA": {"a_A": 3.365, "c_A": 4.983}, "gap_eV": {"r²SCAN+rVV10": 3.03, "r²SCAN": 3.08, "PBEsol": 2.59, "LDA": 2.69, "HSE06": 3.81}}, "layered hexagonal (held flat)": {"r²SCAN+rVV10": {"a_A": 3.519, "c_A": 4.512, "c_over_a": 1.282, "mean_u": 0.5, "least_and_most_buckling_of_a_column_A": [0.0, 0.0], "volume_per_cation_site_A3": 24.19, "by_element": {"Sc": {"coordination": 4.8, "bond_A": 2.136, "bader_charge_e": 1.89}, "Ga": {"coordination": 4.2, "bond_A": 2.02, "bader_charge_e": 1.66}, "N": {"coordination": 4.4, "bond_A": 2.076, "bader_charge_e": -1.77}}}, "r²SCAN": {"a_A": 3.524, "c_A": 4.528}, "PBEsol": {"a_A": 3.518, "c_A": 4.498}, "LDA": {"a_A": 3.488, "c_A": 4.452}, "gap_eV": {"r²SCAN+rVV10": 1.98, "r²SCAN": 1.99, "PBEsol": 1.57, "LDA": 1.52, "HSE06": 2.78}, "last_filled_and_first_empty_levels'_shifts_from_the_wurtzite_phase_eV": {"HSE06": [0.88, -0.15]}}, "rock salt": {"search": "PET-MAD relaxed 51 starts, of which 51 kept this phase, and r²SCAN+rVV10 refined 2.", "r²SCAN+rVV10": {"a_A": 4.364, "volume_per_cation_site_A3": 20.77, "by_element": {"Ga": {"coordination": 5.9, "bond_A": 2.152, "bader_charge_e": 1.68}, "Sc": {"coordination": 6.0, "bond_A": 2.203, "bader_charge_e": 1.91}, "N": {"coordination": 5.9, "bond_A": 2.177, "bader_charge_e": -1.79}}}, "r²SCAN": {"a_A": 4.373}, "PBEsol": {"a_A": 4.358}, "LDA": {"a_A": 4.32}, "gap_eV": {"r²SCAN+rVV10": 1.78, "r²SCAN": 1.81, "PBEsol": 1.34, "LDA": 1.28, "HSE06": 2.56}, "last_filled_and_first_empty_levels'_shifts_from_the_wurtzite_phase_eV": {"HSE06": [0.66, -0.58]}}, "zinc blende": {"search": "PET-MAD relaxed 51 starts, of which 51 kept this phase, and r²SCAN+rVV10 refined 2.", "r²SCAN+rVV10": {"a_A": 4.677, "volume_per_cation_site_A3": 25.57, "by_element": {"Ga": {"coordination": 4.0, "bond_A": 1.971, "bader_charge_e": 1.6}, "Sc": {"coordination": 4.0, "bond_A": 2.082, "bader_charge_e": 1.87}, "N": {"coordination": 3.9, "bond_A": 2.019, "bader_charge_e": -1.74}}}, "r²SCAN": {"a_A": 4.686}, "PBEsol": {"a_A": 4.672}, "LDA": {"a_A": 4.629}, "gap_eV": {"r²SCAN+rVV10": 3.1, "r²SCAN": 3.13, "PBEsol": 2.7, "LDA": 2.68, "HSE06": 3.9}, "last_filled_and_first_empty_levels'_shifts_from_the_wurtzite_phase_eV": {"HSE06": [-0.31, -0.22]}}}, "r²SCAN+rVV10_structure_of_the_wurtzite_phase": {"cell_A": [[10.155, 0.0, 0.0], [0.0, 11.726, 0.0], [0.0, 0.0, 10.184]], "fractional_positions": {"Sc": "0.0056 0.0033 0.9959; 0.0085 0.1703 0.7372; 0.9997 0.4962 0.9881; 0.0092 0.6629 0.2450; 0.0060 0.6691 0.7456; 0.3289 0.9997 0.9965; 0.4993 0.2523 0.9860; 0.3294 0.1745 0.2429; 0.4946 0.4241 0.2531; 0.3257 0.0060 0.4988; 0.3241 0.5026 0.9955; 0.5025 0.7455 0.9986; 0.4952 0.9115 0.2467; 0.4911 0.7408 0.4937; 0.4995 0.9173 0.7473; 0.6668 0.1745 0.2467; 0.8395 0.4142 0.2480; 0.6686 0.0054 0.4894; 0.6693 0.1700 0.7440; 0.6702 0.4997 0.9928; 0.8408 0.9201 0.2399; 0.8370 0.7471 0.4844; 0.6693 0.6615 0.7371; 0.8345 0.9132 0.7522", "Ga": "0.1574 0.2534 0.0058; 0.0069 0.1673 0.2594; 0.1630 0.4185 0.2559; 0.0036 0.9979 0.5048; 0.1716 0.2561 0.5020; 0.1695 0.4139 0.7520; 0.1659 0.7534 0.0037; 0.1672 0.9174 0.2557; 0.0017 0.4951 0.5106; 0.1658 0.7470 0.5020; 0.1711 0.9144 0.7508; 0.4941 0.2584 0.5120; 0.3262 0.1734 0.7584; 0.4931 0.4193 0.7520; 0.3265 0.6637 0.2539; 0.3258 0.4992 0.5069; 0.3290 0.6685 0.7527; 0.6695 0.0002 0.0104; 0.8414 0.2418 0.0045; 0.8363 0.2554 0.5029; 0.8346 0.4090 0.7558; 0.8322 0.7488 0.0118; 0.6643 0.6573 0.2608; 0.6677 0.4889 0.5097", "N": "0.0165 0.0084 0.1987; 0.1557 0.2596 0.1979; 0.0050 0.1675 0.4561; 0.1638 0.4164 0.4496; 0.0101 0.9939 0.6999; 0.1790 0.2590 0.6915; 0.0030 0.1734 0.9410; 0.1651 0.4069 0.9402; 0.0085 0.4958 0.1910; 0.1776 0.7585 0.1952; 0.0100 0.6556 0.4545; 0.1578 0.9092 0.4473; 0.0005 0.4911 0.7070; 0.1781 0.7558 0.6918; 0.9987 0.6763 0.9562; 0.1663 0.9077 0.9404; 0.3251 0.0002 0.2043; 0.4987 0.2589 0.1877; 0.3349 0.1802 0.4482; 0.4952 0.4194 0.4605; 0.3271 0.0101 0.7078; 0.4885 0.2554 0.7107; 0.3178 0.1724 0.9534; 0.4961 0.4238 0.9443; 0.3186 0.5042 0.1994; 0.4989 0.7342 0.2099; 0.3176 0.6573 0.4451; 0.4947 0.9152 0.4540; 0.3289 0.5036 0.7009; 0.4915 0.7436 0.7013; 0.3216 0.6736 0.9429; 0.5091 0.9200 0.9594; 0.6645 0.0023 0.2100; 0.8478 0.2417 0.1973; 0.6634 0.1839 0.4577; 0.8374 0.4172 0.4540; 0.6691 0.0006 0.6928; 0.8378 0.2559 0.6923; 0.6786 0.1595 0.9539; 0.8324 0.4005 0.9491; 0.6688 0.5026 0.1968; 0.8251 0.7419 0.2129; 0.6650 0.6498 0.4580; 0.8441 0.9237 0.4456; 0.6671 0.4842 0.7039; 0.8376 0.7487 0.6872; 0.6797 0.6709 0.9420; 0.8292 0.9127 0.9683"}}, "run_times": ["one phase's search with PET-MAD, and its r²SCAN+rVV10 relaxations in our DFT code, 6 runs (96 atoms): 135 to 278 s each on 8 vCPUs (AMD EPYC, Intel Xeon).", "one route's r²SCAN+rVV10 relaxations and elastic bands in our DFT code, with starts and steps from PET-MAD (96 atoms): 977 s on 8 vCPUs (AMD EPYC).", "r²SCAN+rVV10 single points in our DFT code, with a search for lower electronic states and Bader charges (96 atoms): 1,731 s on 8 vCPUs (Intel Xeon).", "the phases, bands and saddle relaxed again in r²SCAN, in our DFT code, with steps from PET-MAD (96 atoms): 727 s on 8 vCPUs (AMD EPYC).", "r²SCAN single points in our DFT code, with a search for lower electronic states (96 atoms): 1,269 s on 8 vCPUs (Intel Xeon).", "the phases, bands and saddle relaxed again in PBEsol, in our DFT code, with steps from PET-MAD (96 atoms): 521 s on 8 vCPUs (AMD EPYC).", "PBEsol single points in our DFT code, with a search for lower electronic states (96 atoms): 112 s on 8 vCPUs (Intel Xeon).", "the phases, bands and saddle relaxed again in LDA, in our DFT code, with steps from PET-MAD (96 atoms): 594 s on 8 vCPUs (Intel Xeon).", "LDA single points in our DFT code, with a search for lower electronic states (96 atoms): 126 s on 8 vCPUs (Intel Xeon).", "HSE06 single points in our DFT code, with a search for lower electronic states (96 atoms): 1,673 s on 16 vCPUs (Intel Xeon)."]}